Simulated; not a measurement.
{"series": "Films of VRh3 (space group Pm-3m) with diffuse faces", "what_changes": "the face and the current's direction", "about": "These values are gathered from the members' own records, and the series may have further members that aren't given here. A pair of members is compared in the methods that have both. The methods disagree on it if two put it in opposite orders, each by more than any stated margin, and it's otherwise too close to tell if one is within that margin. Signs are counted likewise. A percentage is null where the mean size is within the margin. Agreement between methods doesn't show that they're right.", "quantities": [{"quantity": "the resistivity at 10 nm and 295 K, in µΩ cm", "methods_and_checks": ["Plane-wave PAW DFT, on perfect crystals, each at its functional's own 0 K lattice. Each film or square line is a flawless single crystal at 295 K, with the bulk's bands, and with walls that are assumed to scatter every electron diffusely. Grain boundaries, liners, surface states and confinement are left out, so the narrowest widths only show that model's limit. It's solved in the relaxation-time approximation, in which each state takes the transport time of the nearest patch of the Fermi surface in the bulk's full Boltzmann solution for scattering by phonons. A mean is over 192 evenly spread orientations, as for long grains in series. This model passed its lab check on elemental metals' films. With diffuse faces the main method differed from 16 measured rises in resistivity of thin single-crystal films, of 6 elemental metals and nearly all from one laboratory, by 39% on average (12 too low), where our limit for passing is 50%, and gave about half of the one magnet's. It differed from 12 less certain values by a factor of 1.5 on average. An earlier study of this model missed a stricter limit on more films. Lines are unchecked. No compound has a firm check. The indices count a conventional cell whose a, b and c are 3.77, 3.77 and 3.77 Å."], "members": [{"member": "(001), with the current along [100]", "r²SCAN": 15.6, "PBEsol": 15.2, "RPBE": 17.2, "r²SCAN with spin–orbit coupling": 15.8}, {"member": "(001), with the current at right angles to [100]", "r²SCAN": 15.6, "PBEsol": 15.2, "RPBE": 17.2, "r²SCAN with spin–orbit coupling": 15.8}, {"member": "(110), with the current along [001]", "r²SCAN": 15.0, "PBEsol": 14.8, "RPBE": 16.7, "r²SCAN with spin–orbit coupling": 15.2}, {"member": "(110), with the current at right angles to [001]", "r²SCAN": 14.2, "PBEsol": 14.0, "RPBE": 16.0, "r²SCAN with spin–orbit coupling": 14.4}, {"member": "(111), with the current along [10-1]", "r²SCAN": 14.9, "PBEsol": 14.7, "RPBE": 16.6, "r²SCAN with spin–orbit coupling": 15.1}, {"member": "(111), with the current at right angles to [10-1]", "r²SCAN": 14.9, "PBEsol": 14.7, "RPBE": 16.6, "r²SCAN with spin–orbit coupling": 15.1}], "agreement": {"margin": 0.1, "all methods": {"on_each_member's_sign": {"agree": 6, "disagree": 0}, "on_each_pair's_order": {"agree": 11, "disagree": 0, "too_close_to_tell": 4}}, "PBEsol against r²SCAN": {"on_each_member's_sign": {"agree": 6, "disagree": 0}, "on_each_pair's_order": {"agree": 11, "disagree": 0, "too_close_to_tell": 4}, "mean_difference": -0.267, "mean_absolute_difference_as_percent_of_the_mean_size": 1.8, "mean_absolute_difference_in_changes_between_members_as_percent_of_their_mean_size": 17.4}, "RPBE against r²SCAN": {"on_each_member's_sign": {"agree": 6, "disagree": 0}, "on_each_pair's_order": {"agree": 11, "disagree": 0, "too_close_to_tell": 4}, "mean_difference": 1.68, "mean_absolute_difference_as_percent_of_the_mean_size": 11.2, "mean_absolute_difference_in_changes_between_members_as_percent_of_their_mean_size": 14.1}, "r²SCAN with spin–orbit coupling against r²SCAN": {"on_each_member's_sign": {"agree": 6, "disagree": 0}, "on_each_pair's_order": {"agree": 11, "disagree": 0, "too_close_to_tell": 4}, "mean_difference": 0.2, "mean_absolute_difference_as_percent_of_the_mean_size": 1.3, "mean_absolute_difference_in_changes_between_members_as_percent_of_their_mean_size": 0.0}}}]}